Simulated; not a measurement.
{"formula": "AuSbS2", "space_group": "R-3m", "property": "refractive index and optical absorption", "method": {"name": "r²SCAN+rVV10 by independent particles, moved to HSE06's gap, without excitons, local fields, phonons or spin–orbit coupling", "program": "dft", "known_error": "In our tests on 54 crystals with direct gaps over 1.2 eV, it missed the refractive index measured below the gap by 3% on average, while Abbe numbers were about a quarter too high, and absorption near the edge was often only half the measured."}, "notes": ["If p, d or f levels of Au and Sb form a band edge, spin–orbit coupling mixes them, which can brighten a weak or forbidden transition, though not one that parity forbids.", "Coordinates of k are in the reciprocal axes of the conventional cell.", "The remaining notes are on the crystal's structure and ground state.", "Without spin–orbit coupling, a narrow gap in r²SCAN+rVV10 of a compound of Sb, Te, Hg or Tl can be too wide as well as too narrow."], "caution": "Some of these results are doubtful; see the notes after them.", "structure": {"cell": {"a": 4.031, "c": 22.321}, "sites": [["Au", "3a", 0, 0, 0], ["Sb", "3b", 0, 0, 0.5], ["S", "6c", 0, 0, 0.1015]], "relaxed_in": "r²SCAN+rVV10", "starting_structure": "a calculated one from the Alexandria database"}, "values": {"refractive_index_at_long_wavelengths": 3.21, "electronic_permittivity": 10.3, "refractive_index_at_589_nm": 3.92, "refractive_index_at_589_nm_by_polarisation": {"across c": 3.79, "along c": 4.16}, "birefringence_at_long_wavelengths": 0.334, "birefringence_at_589_nm": 0.37, "abbe_number": null, "onset_of_direct_absorption_at_1_per_μm_eV": 2.34, "onset_above_band_gap_eV": 1.36, "onset_of_direct_absorption_at_10_per_μm_eV": 2.4, "direct_absorption_at_589_nm_per_μm": 0, "efficiency_of_an_ideal_solar_cell_0.5_μm_thick_by_direct_absorption_percent": 5.0}, "ground_state": {"method": "r²SCAN+rVV10", "program": "dft", "energy_above_hull_meV_per_atom": 138, "magnetic_order": "none"}, "notes_on_the_results": {"notes": ["Every transition is moved up by 0.46 eV, which makes the least direct gap 2.34 eV, as in HSE06. The band gap in HSE06 is 0.98 eV, and without phonons nothing is absorbed between the two.", "The transition across r²SCAN+rVV10's least direct gap, at a point near k = (0, 0.21, 1.22), is weak: its Kane energy 2|p|²/m is 0.69 eV, as a mean over polarisations (0.66 across c and 0.76 along c). The first transition at that point whose mean Kane energy is 1 eV or more lies 1.00 eV higher. But absorption is strong just above that gap, so the transition across the least direct gap doesn't describe the edge.", "Up to 9 eV, the mean ε₂, smoothed by 0.1 eV, has peaks of 14 at 3.1 eV and 18 at 3.8 eV.", "The mean index rises by 0.8454 from 656 to 486 nm, for an Abbe number of 3.5, which doesn't count, since the crystal absorbs at or near those wavelengths.", "Sunlight (AM1.5G) offers 49.3 mA/cm² above the band gap of 0.98 eV, of which a film 500 nm thick on a mirror, with no reflection at its front, absorbs 8.4 by direct transitions. With only the radiative loss of a perfect absorber with that gap, a film's efficiency would be 5.0%. With so indirect a gap a real film also absorbs with a phonon's help, as silicon does, and could be far more efficient.", "Spin–orbit coupling, which is left out, narrows the least direct gap by 0.06 eV, and may move the onsets by as much.", "The onsets share the error of HSE06's gap. In our tests on 27 semiconductors to which it gave under 1 eV, HSE06 missed the measured gap by 0.2 eV on average.", "The remaining notes are on the crystal's structure and ground state.", "Another structure of this formula, one built by analogy in space group C2/c, lies 92 meV per atom below the crystal."]}, "run_times": {"this_property": ["HSE06 single point with band energies (4 atoms, 196 k-points, bands at 7 k-points): 18 s on 16 vCPUs (AMD EPYC).", "r²SCAN+rVV10 single point with independent-particle optics (4 atoms, 392 k-points, 43 bands, k·p interpolation between the k-points): 26 s on 4 vCPUs (Intel Xeon).", "r²SCAN+rVV10 single point with independent-particle optics (4 atoms, 392 k-points, 1 k-point for the optics, 8 empty bands): 16 s on 4 vCPUs (Intel Xeon).", "Together these used 7.6 vCPU-minutes."]}}